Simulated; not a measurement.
{"formula": "Ca2Ti3O8", "space_group": "C2/m", "property": "doping limits", "method": {"name": "r²SCAN supercells of the charged native defects, at one k-point, corrected for their size, and set against HSE06's band edges", "program": "VASP 6.6.1, with our DFT code for the band edges and the permittivity, and pydefect 0.10.1 for the correction", "known_error": "Where two crystals' limits differed by 0.75 eV or more, the one with the lower value had reached the higher measured carrier density in 26 of 26 p-type pairs, mostly against three oxides, and 36 of 47 n-type ones, and in wide gaps the limits can be too hopeful by 0.7 eV or more."}, "notes": ["The limits are from vacancies of Ca, Ti and O; interstitial Ca, Ti and O; the antisites O on Ca, O on Ti, Ca on O, Ti on O, Ti on Ca and Ca on Ti. Net charges are in brackets, with any spin. With its electrons paired, each is taken at its usual charges, or, if it has none, at growing charges of both signs, up to one that is too great for it, and beyond 4 only as far as its ions' full charges lead. Unpaired electrons are tried where one of those states has a level for them. A listed state needn't be the defect's stable one anywhere in the gap, and at a high charge may include carriers that the host traps beside it. The supercell has 78 atoms, and its images lie 10.1 Å apart. There, at one mean-value k-point, away from Γ, VASP relaxed 90 defect structures with PBEsol, and then, with r²SCAN, each defect's best at each charge that it held. A relaxation stops, often at its first step in the second functional, once it is predicted to gain under 4 meV more in the first or 8 meV in the second, and that gain is counted. One that runs out of steps may have up to 50 meV left. The size correction (after Kumagai and Oba) uses a static permittivity of 11 to 65 by axis.", "A limit is the Fermi level at which the first of these native defects costs nothing, and says nothing of whether a dopant dissolves or is shallow.", "The remaining notes are on the crystal's structure and ground state.", "In a wide-gap oxide of Ti, V, Nb, Ta, Mo or W, the gap in r²SCAN is typically 0 to 15% below the measured edge of absorption, by our tests."], "caution": "Some of these results are doubtful; see the notes after them.", "values": {"host_band_gap_eV": 4.42, "p_type_limit_above_valence_band_eV": 1.82, "n_type_limit_below_conduction_band_eV": -0.32, "growth_for_these_limits": "the best for each doping", "are_only_lower_bounds": true}, "structure": {"cell": {"a": 11.134, "b": 6.07, "c": 5.05, "beta": 110.51}, "sites": [["Ca", "4i", 0.2747, 0, 0.8382], ["Ti", "2a", 0, 0, 0], ["Ti", "4h", 0, 0.2662, 0.5], ["O", "4i", 0.0994, 0, 0.4054], ["O", "4i", 0.3965, 0, 0.548], ["O", "8j", 0.1037, 0.2201, 0.8933]], "relaxed_in": "r²SCAN", "starting_structure": "a calculated one from the Materials Project"}, "ground_state": {"method": "r²SCAN", "program": "our DFT code", "energy_above_hull_meV_per_atom": 9, "magnetic_order": "none"}, "notes_on_the_results": {"notes": ["Aligned by the mean electrostatic potential, HSE06's valence-band top lies 0.67 eV below r²SCAN's, and its conduction-band bottom 0.53 eV above r²SCAN's, whose gap is 3.22 eV with the supercell's settings. HSE06 can make a gap this wide too narrow, and both limits too hopeful. In our tests the limits were up to 0.7 eV too hopeful in main-group oxides and nitrides, and the gaps fell shortest in salts, while those of titanates and a tantalate were about right. The chemical potentials are bounded by the crystal's competing phases, calculated in our DFT code with r²SCAN at 0 K, and by O₂ at 1000 K and 1 bar, with free energies from CODATA and the NIST-JANAF tables. Any lower form of its own formula is ignored. These energies put the crystal 9 meV per atom above its competing phases of other formulas, which is within the functional's error, so it is taken as level with them, which narrows the chemical potentials' range or fixes them.", "p-type limit: 1.82 eV, counted from the valence-band top into the gap. With the Fermi level there, Ti on Ca (2+) costs nothing. This is with chemical potentials, counted from the elements at 0 K, of −6.10 eV for Ca, −7.83 eV for Ti and −1.10 eV for O, in equilibrium with O₂ gas at 1000 K and 1 bar, solid CaTi₂O₅ (structure by analogy) and solid CaTiO₃ from the Materials Project. The limit depends on how stable solid CaTi₂O₅ really is, for which only a predicted structure was used.", "In that growth, with the Fermi level at the valence-band top, the formation energies, in the order in which the donors would pin it, are −3.64 eV for Ti on Ca (2+), −4.46 eV for Ti on Ca (3+, spin 1/2), −8.88 eV for Ti on O (6+), −5.86 eV for interstitial Ti (4+), −2.71 eV for the O vacancy (2+), −3.28 eV for the O vacancy (3+, spin 1/2), −3.90 eV for Ca on O (4+), −4.79 eV for Ti on O (5+, spin 1/2), −1.74 eV for interstitial Ca (2+), −1.57 eV for Ti on O (4+), −0.35 eV for O on Ca (5+, spin 3/2), −0.18 eV for Ca on O (3+, spin 1/2), 0.25 eV for O on Ca (4+, spin 1), 1.30 eV for O on Ca (3+, spin 1/2), 1.69 eV for Ti on O (3+, spin 1/2), 2.72 eV for O on Ca (2+), 3.31 eV for Ca on O (2+), 5.65 eV for Ti on O (2+), 3.46 eV for O on Ca (+, spin 1/2) and 6.31 eV for O on Ti (+, spin 1/2). Ti on Ca (2+) has 6 O at 1.87 to 2.41 Å, where Ca had 6 O at 2.30 to 2.42 Å.", "n-type limit: −0.32 eV, counted from the conduction-band bottom into the gap, and so inside the band. Only with the Fermi level there would the Ti vacancy (4−) cost nothing. In a gap this wide, the error in that edge leaves it open whether n-type doping is hindered. This is with chemical potentials, counted from the elements at 0 K, of −2.98 eV for Ca, −1.58 eV for Ti and −4.23 eV for O, in equilibrium with solid CaTi₂O₅ (structure by analogy), solid CaTiO₃ from the Materials Project and solid Ti₄O₇ from the Materials Project. The limit depends on how stable solid CaTi₂O₅ really is, for which only a predicted structure was used.", "In that growth, with the Fermi level at the conduction-band bottom, the formation energies, in the order in which the acceptors would pin it, are 1.28 eV for the Ti vacancy (4−), 0.81 eV for the Ca vacancy (2−), 1.05 eV for Ca on Ti (2−), 1.16 eV for interstitial O (2−), 3.20 eV for O on Ca (4−), 4.12 eV for the Ti vacancy (3−, spin 1/2), 6.46 eV for O on Ti (4−), 4.92 eV for O on Ca (3−, spin 1/2), 8.10 eV for O on Ti (3−, spin 1/2), 3.50 eV for interstitial O (−, spin 1/2), 7.20 eV for O on Ca (2−), 10.48 eV for O on Ti (2−), 5.37 eV for Ca on Ti (−, spin 1/2), 8.78 eV for O on Ca (−, spin 1/2) and 13.16 eV for O on Ti (−, spin 1/2). For O on Ti (6−) there is only a rough estimate from PBEsol, by which it would pin the Fermi level later. Around the Ti vacancy (4−), its 6 nearest O (at first 1.90 to 2.11 Å away) move about 0.3 Å outwards.", "O on Ti (2+) is left out, since it doesn't hold that charge here, and takes electrons from the valence band or from distant atoms. Ca on O (2−), Ca on O (−), Ti on O (2−) and Ti on O (−) are left out, since each doesn't hold that charge here, and gives electrons to the conduction band or to distant atoms. Whether a defect holds a charge was tested only in PBEsol or r²SCAN, so a state that is left out might be held with the Fermi level between r²SCAN's band edge and HSE06's. The n-type limit lies beyond r²SCAN's own band edge, so such a state could pin the Fermi level sooner. A hole or an electron in a wide orbital that is made of a band's own states is taken to move with that band's edge from r²SCAN to HSE06. The formation energies above include that change, which is 0.67 eV for Ca on Ti (−, spin 1/2).", "A self-trapped electron in the perfect crystal, which isn't counted here, costs nothing with the Fermi level 0.53 eV below the conduction-band bottom, so by this method it pins the Fermi level there first."]}, "run_times": {"this_property": ["Our DFT code, r²SCAN single point (13 atoms, 60 k-points): 7 s on 4 vCPUs (Intel Xeon 6975P-C).", "Our DFT code, HSE06 single point with band energies (13 atoms, 32 k-points, bands at 7 k-points): 51 s on 16 vCPUs (AMD EPYC).", "Our DFT code, r²SCAN single point with band energies (13 atoms, 135 k-points, bands at 4 k-points): 11 s on 4 vCPUs (AMD EPYC).", "Our DFT code, r²SCAN DFPT Γ-point phonons, permittivity and Born charges with their ground state (13 atoms, 60 k-points, further k-points of its own for the field's response): 38 s on 4 vCPUs (AMD EPYC 9R45).", "pydefect, finite-size charge corrections, 127 runs: 2 to 4 s each on 4 vCPUs, summing to 5.3 min.", "Its runs, timed or not, include those on the perfect crystal, and any on an element, but not those behind its hull of competing phases."]}}